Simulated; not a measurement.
{"material": "amorphous Si₀.₆Ti₀.₄O₂ on Ge", "family": "amorphous insulators on silicon, germanium and other cubic channels", "design": {"channel": "Ge", "host": "Si", "guest": "Ti", "share": 0.4, "nitrogen": 0}, "what": "one periodic stack of amorphous Si₀.₆Ti₀.₄O₂ and Ge(001), with two interfaces", "formula": "Ti18Ge88O106Si27", "method": "A stack is periodic, with two abrupt interfaces on Ge(001), and has no native oxide, interlayer, hydrogen or fixed charge. The insulator has just enough extra anions to take the electrons of the faces' cut bonds. The insulator was melted and quenched between the faces by the learned potential PET-MAD, with every mass set to 25 u, under restraints that keep the channel whole, its back bonds free of anions, the anions apart and the film unpolarised. Then r²SCAN relaxed it for up to about eight steps at one k-point, with the channel's inner planes held, and lined up the two sides by the potentials at their atoms. The insulator's edges are medians over 6 cells of the glass alone, which PET-MAD quenched and r²SCAN relaxed. They are from PBE0 with 1/ε∞ of exact exchange, in one snapshot of PET-MAD's zero-point and 300 K vibrations. The channel's edges are HSE06's at r²SCAN's lattice, with the valence edge raised as spin–orbit coupling raises r²SCAN's. The code is our DFT code, but for the channel's lattice and spin–orbit shift and the glass's ε∞, which are VASP's.", "check_against_measurements": {"summary": "This method failed its check, against internal photoemission from one group on 12 channels and photoemission from seven groups on silicon. Between channels, a change in the insulator's conduction edge over the channel's valence edge was 0.68 eV off (root mean square), where 0.5 was allowed and predicting no change gives 0.70. A change of insulator was 0.69 eV off for electrons, against 0.64, and 0.87 for holes, against 0.92. Without silica, both were about twice as far off as predicting no change. Against internal photoemission, the conduction edges of insulators other than silica lay 0.5 eV too low on silicon, on average, and 0.5 eV too high on germanium. Barriers for holes were 0.7 eV too high on average, and Al₂O₃'s and HfO₂'s on silicon 0.9 to 2.3 eV too high. Nine of the alloy channels weren't compared, SiGe among them. The channel's gap, which the barrier for electrons subtracts, is unchecked, as are the density, the permittivity and the bonds.", "properties": {}}, "caveats": ["The potential feels no long-range field, and it sets where the ions near the interface end up, and so the interface's dipole. Melting eight pairs again in r²SCAN moved their mean barriers by up to 0.7 eV, and the standard errors leave that out.", "A stack has a gap if r²SCAN gives it over 0.3 eV at its one k-point. The others are averaged in, and the mean is unsound if they are the majority.", "By our own rule, a cell is partly crystallised if its cations' strongest Bragg peak is over half a perfect crystal's. Glassy ones have 0.15 to 0.4 of it, and some lie between.", "The hybrid's gaps of these glasses can miss those of real films by about 2 eV either way. Silica's is 9.9 eV against a measured 8.9 (Afanas'ev and Stesmans, 2000)."], "this_stack": {"electron_barrier_ev": 1.941, "hole_barrier_ev": 4.507, "r2scan_gap_at_one_k_point_ev": 0.998}, "mean_of_all_stacks": {"electron_barrier_ev": 2.337, "hole_barrier_ev": 4.111, "percent_with_a_gap": 80.0}, "partly_crystallised": false, "strongest_bragg_peak_of_the_cations": 0.204, "mean_atom_of_the_channel_faces": {"bonds_to_insulator_anions": 2.062, "bonds_to_insulator_cations": 0.0, "bonds_along_the_face": 0.0, "share_with_under_four_bonds": 0.062}, "largest_force_left_ev_angstrom": 0.094, "quench_ps": 13.8, "structure_from_learned_potential": {"lattice_angstrom": [[11.361, 0.0, 0.0], [0.0, 11.361, 0.0], [0.0, 0.0, 33.618]], "sites_fractional": [["Ge", 0.9533, 0.9797, 0.4249], ["Ge", 0.2642, 0.2695, 0.4206], ["Ge", 0.0351, 0.5363, 0.4207], ["Ge", 0.2465, 0.7736, 0.421], ["Ge", 0.4891, 0.9724, 0.4216], ["Ge", 0.728, 0.2423, 0.4308], ["Ge", 0.4748, 0.4779, 0.4256], ["Ge", 0.7487, 0.7685, 0.42], ["Ge", 0.1215, 0.3761, 0.3796], ["Ge", 0.3766, 0.1221, 0.3824], ["Ge", 0.1128, 0.8886, 0.3811], ["Ge", 0.3715, 0.6292, 0.3833], ["Ge", 0.6221, 0.3729, 0.3826], ["Ge", 0.8569, 0.1306, 0.3827], ["Ge", 0.6243, 0.879, 0.3749], ["Ge", 0.8697, 0.6246, 0.3826], ["Ge", 0.995, 0.2461, 0.3402], ["Ge", 0.2478, 0.0035, 0.3392], ["Ge", 0.9971, 0.7507, 0.3396], ["Ge", 0.2519, 0.5012, 0.3389], ["Ge", 0.4993, 0.2482, 0.3392], ["Ge", 0.7515, 0.0032, 0.3365], ["Ge", 0.4984, 0.7455, 0.3384], ["Ge", 0.7473, 0.4983, 0.34], ["Ge", 0.125, 0.125, 0.2957], ["Ge", 0.375, 0.375, 0.2957], ["Ge", 0.125, 0.625, 0.2957], ["Ge", 0.375, 0.875, 0.2957], ["Ge", 0.625, 0.125, 0.2957], ["Ge", 0.875, 0.375, 0.2957], ["Ge", 0.625, 0.625, 0.2957], ["Ge", 0.875, 0.875, 0.2957], ["Ge", 0.0, 0.0, 0.2535], ["Ge", 0.25, 0.25, 0.2535], ["Ge", 0.0, 0.5, 0.2535], ["Ge", 0.25, 0.75, 0.2535], ["Ge", 0.5, 0.0, 0.2535], ["Ge", 0.75, 0.25, 0.2535], ["Ge", 0.5, 0.5, 0.2535], ["Ge", 0.75, 0.75, 0.2535], ["Ge", 0.125, 0.375, 0.2112], ["Ge", 0.375, 0.125, 0.2112], ["Ge", 0.125, 0.875, 0.2112], ["Ge", 0.375, 0.625, 0.2112], ["Ge", 0.625, 0.375, 0.2112], ["Ge", 0.875, 0.125, 0.2112], ["Ge", 0.625, 0.875, 0.2112], ["Ge", 0.875, 0.625, 0.2112], ["Ge", 0.0, 0.25, 0.169], ["Ge", 0.25, 0.0, 0.169], ["Ge", 0.0, 0.75, 0.169], ["Ge", 0.25, 0.5, 0.169], ["Ge", 0.5, 0.25, 0.169], ["Ge", 0.75, 0.0, 0.169], ["Ge", 0.5, 0.75, 0.169], ["Ge", 0.75, 0.5, 0.169], ["Ge", 0.125, 0.125, 0.1267], ["Ge", 0.375, 0.375, 0.1267], ["Ge", 0.125, 0.625, 0.1267], ["Ge", 0.375, 0.875, 0.1267], ["Ge", 0.625, 0.125, 0.1267], ["Ge", 0.875, 0.375, 0.1267], ["Ge", 0.625, 0.625, 0.1267], ["Ge", 0.875, 0.875, 0.1267], ["Ge", 0.9992, 0.0033, 0.0837], ["Ge", 0.2565, 0.2421, 0.0837], ["Ge", 0.0069, 0.4961, 0.0883], ["Ge", 0.2498, 0.7503, 0.0848], ["Ge", 0.5059, 0.9972, 0.0829], ["Ge", 0.7536, 0.2489, 0.0834], ["Ge", 0.5058, 0.4991, 0.0844], ["Ge", 0.7586, 0.7452, 0.0823], ["Ge", 0.1349, 0.3811, 0.0475], ["Ge", 0.3921, 0.1303, 0.0396], ["Ge", 0.1348, 0.8871, 0.0437], ["Ge", 0.3819, 0.6281, 0.0448], ["Ge", 0.6351, 0.3797, 0.0418], ["Ge", 0.8814, 0.1291, 0.0395], ["Ge", 0.6395, 0.8777, 0.04], ["Ge", 0.9004, 0.6199, 0.0442], ["Ge", 0.9955, 0.2847, 0.0045], ["Ge", 0.2839, 0.982, 0.001], ["Ge", 0.0304, 0.7494, 0.0018], ["Ge", 0.2858, 0.4744, 0.0062], ["Ge", 0.517, 0.2605, 0.9967], ["Ge", 0.7334, 0.031, 0.9964], ["Ge", 0.488, 0.7679, 0.003], ["Ge", 0.7856, 0.4849, 0.0023], ["O", 0.2758, 0.3046, 0.9122], ["Si", 0.1468, 0.014, 0.9162], ["O", 0.7856, 0.0004, 0.9475], ["O", 0.7987, 0.6302, 0.5783], ["O", 0.0617, 0.3765, 0.9024], ["O", 0.7293, 0.109, 0.5073], ["O", 0.2686, 0.171, 0.7585], ["O", 0.1754, 0.0494, 0.514], ["O", 0.7065, 0.4675, 0.8372], ["O", 0.0614, 0.4579, 0.7434], ["Ti", 0.7358, 0.4069, 0.577], ["Si", 0.3174, 0.934, 0.6607], ["Ti", 0.872, 0.9413, 0.9074], ["O", 0.9611, 0.789, 0.5939], ["Ti", 0.4856, 0.7382, 0.9086], ["O", 0.8941, 0.3159, 0.845], ["Si", 0.9528, 0.9297, 0.5939], ["Ti", 0.6676, 0.7189, 0.5891], ["Si", 0.3097, 0.6862, 0.6987], ["O", 0.7717, 0.697, 0.8126], ["O", 0.5722, 0.2877, 0.5003], ["O", 0.8828, 0.3734, 0.9826], ["O", 0.2266, 0.9407, 0.8854], ["Ti", 0.1038, 0.6036, 0.7615], ["Si", 0.5334, 0.419, 0.5132], ["O", 0.7245, 0.3214, 0.8972], ["O", 0.2801, 0.3963, 0.6024], ["O", 0.2506, 0.042, 0.6828], ["O", 0.3284, 0.7907, 0.8388], ["O", 0.0824, 0.2463, 0.7089], ["O", 0.5269, 0.6932, 0.9578], ["O", 0.6171, 0.7941, 0.5441], ["O", 0.2205, 0.0338, 0.9566], ["Ti", 0.4669, 0.0694, 0.595], ["O", 0.9335, 0.4075, 0.6753], ["O", 0.8845, 0.5108, 0.8832], ["Si", 0.0164, 0.4428, 0.6365], ["O", 0.0846, 0.9773, 0.5789], ["O", 0.829, 0.7849, 0.8994], ["O", 0.3377, 0.8232, 0.6901], ["Ti", 0.3202, 0.4381, 0.6525], ["Ti", 0.5526, 0.7984, 0.4948], ["O", 0.0194, 0.52, 0.4723], ["O", 0.8074, 0.7834, 0.7377], ["O", 0.1136, 0.1453, 0.8981], ["O", 0.3637, 0.3756, 0.4393], ["Ti", 0.7274, 0.097, 0.5596], ["O", 0.8805, 0.9957, 0.5577], ["O", 0.4123, 0.6346, 0.7275], ["O", 0.5687, 0.6334, 0.6194], ["Ti", 0.2661, 0.6393, 0.8513], ["O", 0.2343, 0.5204, 0.9581], ["O", 0.1297, 0.5988, 0.8927], ["Ti", 0.2329, 0.1854, 0.7067], ["Ti", 0.7668, 0.991, 0.8092], ["O", 0.5245, 0.5063, 0.4749], ["Si", 0.3479, 0.3189, 0.5692], ["O", 0.0981, 0.2506, 0.9663], ["O", 0.2002, 0.2186, 0.4649], ["Ti", 0.8489, 0.6744, 0.9383], ["O", 0.3976, 0.1223, 0.4917], ["O", 0.742, 0.575, 0.961], ["O", 0.8799, 0.4149, 0.5531], ["O", 0.3323, 0.0103, 0.5722], ["Si", 0.5946, 0.2628, 0.905], ["Si", 0.3113, 0.9322, 0.8465], ["O", 0.3803, 0.8683, 0.9842], ["O", 0.1491, 0.6366, 0.4144], ["O", 0.6662, 0.9612, 0.851], ["O", 0.1016, 0.4227, 0.5364], ["O", 0.4343, 0.0023, 0.8537], ["O", 0.2491, 0.0068, 0.8117], ["O", 0.8276, 0.1342, 0.796], ["O", 0.0042, 0.6352, 0.5396], ["O", 0.4077, 0.7373, 0.5049], ["Si", 0.5536, 0.6454, 0.729], ["O", 0.5858, 0.7832, 0.7218], ["Si", 0.0137, 0.5079, 0.9046], ["O", 0.1813, 0.6039, 0.809], ["O", 0.4313, 0.2242, 0.5938], ["O", 0.6726, 0.0432, 0.6147], ["O", 0.0245, 0.945, 0.9237], ["O", 0.2341, 0.8802, 0.6254], ["Si", 0.5563, 0.9972, 0.8786], ["O", 0.1878, 0.6781, 0.7246], ["O", 0.4794, 0.4383, 0.6498], ["O", 0.9763, 0.6822, 0.776], ["Si", 0.594, 0.5211, 0.6491], ["O", 0.6325, 0.4732, 0.543], ["O", 0.0822, 0.165, 0.8088], ["O", 0.3889, 0.8529, 0.4247], ["O", 0.7209, 0.9512, 0.6889], ["O", 0.8877, 0.8869, 0.8026], ["O", 0.2061, 0.8018, 0.4713], ["O", 0.3839, 0.3605, 0.9993], ["O", 0.6065, 0.1392, 0.4376], ["Si", 0.2659, 0.7401, 0.5096], ["O", 0.7217, 0.8221, 0.6242], ["O", 0.8907, 0.9739, 0.6345], ["O", 0.6549, 0.7274, 0.46], ["Si", 0.0501, 0.3824, 0.7033], ["Ti", 0.3525, 0.3426, 0.8662], ["Si", 0.7474, 0.9532, 0.6418], ["Si", 0.2224, 0.1455, 0.8027], ["O", 0.5891, 0.1206, 0.8999], ["O", 0.6176, 0.5674, 0.6946], ["Ti", 0.9387, 0.1682, 0.8319], ["O", 0.9944, 0.2126, 0.538], ["O", 0.9741, 0.0366, 0.4735], ["O", 0.5058, 0.3148, 0.8711], ["O", 0.531, 0.8901, 0.9101], ["O", 0.562, 0.6659, 0.8684], ["Ti", 0.0185, 0.0627, 0.5233], ["O", 0.7273, 0.2489, 0.5759], ["Si", 0.8617, 0.7616, 0.7817], ["O", 0.1447, 0.7361, 0.964], ["O", 0.6187, 0.1299, 0.9906], ["O", 0.2159, 0.6061, 0.5114], ["O", 0.3034, 0.5997, 0.661], ["Si", 0.9395, 0.6533, 0.5815], ["Ti", 0.6467, 0.6093, 0.8236], ["Si", 0.0018, 0.3429, 0.557], ["O", 0.7037, 0.4507, 0.6289], ["O", 0.8978, 0.7816, 0.9749], ["O", 0.312, 0.3053, 0.6859], ["O", 0.5637, 0.0631, 0.5499], ["O", 0.3177, 0.6929, 0.9104], ["O", 0.0251, 0.3364, 0.6049], ["O", 0.544, 0.3052, 0.947], ["Si", 0.0868, 0.5472, 0.5138], ["O", 0.6784, 0.9536, 0.7661], ["O", 0.9924, 0.5679, 0.616], ["Si", 0.2055, 0.6409, 0.9353], ["O", 0.1343, 0.4409, 0.6662], ["Si", 0.2653, 0.1574, 0.5033], ["O", 0.2905, 0.2405, 0.8313], ["Si", 0.223, 0.9208, 0.5795], ["Ti", 0.5656, 0.1286, 0.493], ["O", 0.5451, 0.9494, 0.4729], ["O", 0.4392, 0.9854, 0.6418], ["Si", 0.1401, 0.2697, 0.9211], ["O", 0.5846, 0.6025, 0.7742], ["Si", 0.7992, 0.4008, 0.8656], ["O", 0.9815, 0.5768, 0.9451], ["O", 0.8591, 0.8623, 0.4402], ["O", 0.887, 0.0466, 0.8652], ["Si", 0.6966, 0.8701, 0.7274], ["O", 0.3447, 0.5039, 0.8549], ["O", 0.2597, 0.2423, 0.542], ["O", 0.2263, 0.8105, 0.5496], ["O", 0.4162, 0.4091, 0.5401]]}, "structure_after_r2scan": {"lattice_angstrom": [[11.361, 0.0, 0.0], [0.0, 11.361, 0.0], [0.0, 0.0, 33.618]], "sites_fractional": [["Ge", 0.9334, 0.9939, 0.4224], ["Ge", 0.2634, 0.2639, 0.4198], ["Ge", 0.0648, 0.5499, 0.4156], ["Ge", 0.2176, 0.8052, 0.4256], ["Ge", 0.4749, 0.9536, 0.4174], ["Ge", 0.7285, 0.2499, 0.4372], ["Ge", 0.476, 0.4664, 0.4256], ["Ge", 0.7508, 0.7663, 0.4188], ["Ge", 0.1253, 0.3719, 0.3785], ["Ge", 0.3761, 0.1189, 0.3825], ["Ge", 0.0951, 0.906, 0.3794], ["Ge", 0.3664, 0.6081, 0.383], ["Ge", 0.6291, 0.3692, 0.3828], ["Ge", 0.8395, 0.1451, 0.3814], ["Ge", 0.6212, 0.8688, 0.3737], ["Ge", 0.8809, 0.6277, 0.3829], ["Ge", 0.9914, 0.2445, 0.3394], ["Ge", 0.248, 0.0036, 0.3383], ["Ge", 0.9978, 0.7535, 0.3383], ["Ge", 0.249, 0.4937, 0.3359], ["Ge", 0.5011, 0.2489, 0.3394], ["Ge", 0.7485, 0.0016, 0.3364], ["Ge", 0.4899, 0.7388, 0.3376], ["Ge", 0.7504, 0.4993, 0.34], ["Ge", 0.125, 0.125, 0.2957], ["Ge", 0.375, 0.375, 0.2957], ["Ge", 0.125, 0.625, 0.2957], ["Ge", 0.375, 0.875, 0.2957], ["Ge", 0.625, 0.125, 0.2957], ["Ge", 0.875, 0.375, 0.2957], ["Ge", 0.625, 0.625, 0.2957], ["Ge", 0.875, 0.875, 0.2957], ["Ge", 0.0, 0.0, 0.2535], ["Ge", 0.25, 0.25, 0.2535], ["Ge", 0.0, 0.5, 0.2535], ["Ge", 0.25, 0.75, 0.2535], ["Ge", 0.5, 0.0, 0.2535], ["Ge", 0.75, 0.25, 0.2535], ["Ge", 0.5, 0.5, 0.2535], ["Ge", 0.75, 0.75, 0.2535], ["Ge", 0.125, 0.375, 0.2112], ["Ge", 0.375, 0.125, 0.2112], ["Ge", 0.125, 0.875, 0.2112], ["Ge", 0.375, 0.625, 0.2112], ["Ge", 0.625, 0.375, 0.2112], ["Ge", 0.875, 0.125, 0.2112], ["Ge", 0.625, 0.875, 0.2112], ["Ge", 0.875, 0.625, 0.2112], ["Ge", 0.0, 0.25, 0.169], ["Ge", 0.25, 0.0, 0.169], ["Ge", 0.0, 0.75, 0.169], ["Ge", 0.25, 0.5, 0.169], ["Ge", 0.5, 0.25, 0.169], ["Ge", 0.75, 0.0, 0.169], ["Ge", 0.5, 0.75, 0.169], ["Ge", 0.75, 0.5, 0.169], ["Ge", 0.125, 0.125, 0.1267], ["Ge", 0.375, 0.375, 0.1267], ["Ge", 0.125, 0.625, 0.1267], ["Ge", 0.375, 0.875, 0.1267], ["Ge", 0.625, 0.125, 0.1267], ["Ge", 0.875, 0.375, 0.1267], ["Ge", 0.625, 0.625, 0.1267], ["Ge", 0.875, 0.875, 0.1267], ["Ge", 0.9977, 0.0042, 0.084], ["Ge", 0.2549, 0.2425, 0.0839], ["Ge", 0.0064, 0.4964, 0.0885], ["Ge", 0.2491, 0.7499, 0.0849], ["Ge", 0.5053, 0.9969, 0.0824], ["Ge", 0.752, 0.2499, 0.0835], ["Ge", 0.5035, 0.5006, 0.0844], ["Ge", 0.757, 0.7468, 0.0824], ["Ge", 0.1312, 0.3793, 0.047], ["Ge", 0.3886, 0.1299, 0.0392], ["Ge", 0.1323, 0.8863, 0.0439], ["Ge", 0.377, 0.6261, 0.0432], ["Ge", 0.6304, 0.3793, 0.0416], ["Ge", 0.8778, 0.1284, 0.0389], ["Ge", 0.6369, 0.8749, 0.0381], ["Ge", 0.8968, 0.6189, 0.0447], ["Ge", 0.9875, 0.2864, 0.0048], ["Ge", 0.2793, 0.9812, 0.0015], ["Ge", 0.0254, 0.749, 0.0032], ["Ge", 0.2797, 0.4716, 0.0051], ["Ge", 0.5119, 0.2607, 0.9968], ["Ge", 0.7283, 0.0318, 0.9964], ["Ge", 0.4816, 0.7679, 0.0018], ["Ge", 0.7812, 0.4863, 0.0034], ["O", 0.2645, 0.3105, 0.9116], ["Si", 0.1417, 0.0155, 0.9168], ["O", 0.78, 0.006, 0.9465], ["O", 0.7921, 0.6289, 0.5758], ["O", 0.0474, 0.3758, 0.9024], ["O", 0.7155, 0.0983, 0.5041], ["O", 0.2578, 0.1733, 0.759], ["O", 0.1652, 0.0467, 0.513], ["O", 0.6951, 0.4656, 0.8339], ["O", 0.0535, 0.4514, 0.7418], ["Ti", 0.7279, 0.397, 0.5757], ["Si", 0.3101, 0.9326, 0.6608], ["Ti", 0.8658, 0.9428, 0.9075], ["O", 0.9528, 0.7882, 0.5921], ["Ti", 0.4739, 0.737, 0.9068], ["O", 0.8802, 0.3125, 0.841], ["Si", 0.9412, 0.9286, 0.5918], ["Ti", 0.6589, 0.7124, 0.5869], ["Si", 0.2968, 0.681, 0.6966], ["O", 0.7573, 0.6959, 0.8099], ["O", 0.5539, 0.2805, 0.5015], ["O", 0.8763, 0.3758, 0.9822], ["O", 0.224, 0.9434, 0.8863], ["Ti", 0.0913, 0.5989, 0.7601], ["Si", 0.5233, 0.4143, 0.5135], ["O", 0.7144, 0.3204, 0.8942], ["O", 0.2686, 0.3851, 0.602], ["O", 0.2494, 0.0419, 0.6841], ["O", 0.3146, 0.7904, 0.838], ["O", 0.0729, 0.241, 0.7062], ["O", 0.5172, 0.6944, 0.9554], ["O", 0.6122, 0.7929, 0.5422], ["O", 0.2132, 0.0353, 0.9575], ["Ti", 0.4613, 0.0658, 0.5942], ["O", 0.9242, 0.4037, 0.6731], ["O", 0.8749, 0.5067, 0.8793], ["Si", 0.007, 0.4417, 0.6347], ["O", 0.0732, 0.978, 0.578], ["O", 0.8184, 0.7878, 0.9006], ["O", 0.326, 0.8181, 0.6888], ["Ti", 0.3106, 0.434, 0.6513], ["Ti", 0.5504, 0.7937, 0.4928], ["O", 0.0444, 0.545, 0.4673], ["O", 0.7911, 0.7782, 0.7343], ["O", 0.1077, 0.1461, 0.8985], ["O", 0.363, 0.3677, 0.4398], ["Ti", 0.7131, 0.0879, 0.556], ["O", 0.8698, 0.9905, 0.5546], ["O", 0.3991, 0.6264, 0.7248], ["O", 0.5599, 0.626, 0.6167], ["Ti", 0.2518, 0.6394, 0.8504], ["O", 0.2232, 0.5178, 0.9573], ["O", 0.1175, 0.5973, 0.892], ["Ti", 0.2255, 0.1852, 0.707], ["Ti", 0.7539, 0.9858, 0.8061], ["O", 0.5182, 0.5023, 0.4753], ["Si", 0.3423, 0.3141, 0.5685], ["O", 0.0904, 0.2531, 0.9664], ["O", 0.1899, 0.2174, 0.4633], ["Ti", 0.8385, 0.6832, 0.9416], ["O", 0.3831, 0.1114, 0.4871], ["O", 0.7332, 0.5808, 0.9633], ["O", 0.8702, 0.4131, 0.551], ["O", 0.32, 0.0164, 0.5729], ["Si", 0.5854, 0.2617, 0.9037], ["Si", 0.3007, 0.9325, 0.8458], ["O", 0.3747, 0.869, 0.983], ["O", 0.2075, 0.6474, 0.4111], ["O", 0.6549, 0.9597, 0.8483], ["O", 0.0916, 0.4206, 0.5317], ["O", 0.4254, 0.0016, 0.8502], ["O", 0.2338, 0.0059, 0.8116], ["O", 0.8146, 0.1281, 0.7932], ["O", 0.9988, 0.6327, 0.5381], ["O", 0.4009, 0.7417, 0.5021], ["Si", 0.5403, 0.64, 0.7265], ["O", 0.5695, 0.7783, 0.7189], ["Si", 0.9993, 0.5076, 0.9032], ["O", 0.1638, 0.6051, 0.8083], ["O", 0.4304, 0.2224, 0.5922], ["O", 0.6551, 0.0364, 0.6121], ["O", 0.0193, 0.9448, 0.9226], ["O", 0.2189, 0.8868, 0.6265], ["Si", 0.5456, 0.9961, 0.8761], ["O", 0.1748, 0.6716, 0.7225], ["O", 0.4694, 0.4328, 0.6474], ["O", 0.9598, 0.6758, 0.7714], ["Si", 0.585, 0.5148, 0.6469], ["O", 0.6257, 0.4667, 0.5425], ["O", 0.0686, 0.1637, 0.807], ["O", 0.3706, 0.8293, 0.4182], ["O", 0.7047, 0.9472, 0.6861], ["O", 0.8757, 0.883, 0.7986], ["O", 0.1874, 0.8063, 0.4766], ["O", 0.3766, 0.3589, 0.9953], ["O", 0.5995, 0.1466, 0.4375], ["Si", 0.2621, 0.7428, 0.5122], ["O", 0.7114, 0.8167, 0.6219], ["O", 0.8753, 0.9735, 0.6317], ["O", 0.6531, 0.724, 0.4584], ["Si", 0.0407, 0.3775, 0.7012], ["Ti", 0.3402, 0.3439, 0.8656], ["Si", 0.7325, 0.9487, 0.6392], ["Si", 0.2091, 0.1449, 0.8029], ["O", 0.5782, 0.1198, 0.8972], ["O", 0.6063, 0.5628, 0.6923], ["Ti", 0.9239, 0.1636, 0.8296], ["O", 0.9866, 0.2119, 0.5364], ["O", 0.9645, 0.0459, 0.4712], ["O", 0.4934, 0.3162, 0.871], ["O", 0.5192, 0.8892, 0.9073], ["O", 0.5479, 0.6643, 0.8655], ["Ti", 0.0079, 0.0622, 0.5212], ["O", 0.7187, 0.2395, 0.5728], ["Si", 0.8469, 0.7574, 0.7782], ["O", 0.1346, 0.7335, 0.9636], ["O", 0.6079, 0.1239, 0.9914], ["O", 0.2189, 0.6075, 0.5157], ["O", 0.2911, 0.5963, 0.6583], ["Si", 0.9323, 0.6522, 0.5797], ["Ti", 0.6329, 0.607, 0.8214], ["Si", 0.9932, 0.3433, 0.5543], ["O", 0.6953, 0.4435, 0.6275], ["O", 0.8944, 0.7911, 0.9762], ["O", 0.3031, 0.3075, 0.687], ["O", 0.5497, 0.054, 0.5472], ["O", 0.3058, 0.6902, 0.909], ["O", 0.0174, 0.338, 0.6022], ["O", 0.5442, 0.3016, 0.9468], ["Si", 0.0889, 0.5511, 0.5128], ["O", 0.6636, 0.9486, 0.7633], ["O", 0.9839, 0.5678, 0.6149], ["Si", 0.1947, 0.6384, 0.9348], ["O", 0.1244, 0.4379, 0.6645], ["Si", 0.255, 0.1535, 0.5011], ["O", 0.2761, 0.2386, 0.832], ["Si", 0.213, 0.9255, 0.5805], ["Ti", 0.5495, 0.1231, 0.489], ["O", 0.5301, 0.9398, 0.4687], ["O", 0.4318, 0.9786, 0.6407], ["Si", 0.1296, 0.2716, 0.9211], ["O", 0.5719, 0.5988, 0.7718], ["Si", 0.7883, 0.3991, 0.8624], ["O", 0.9653, 0.5789, 0.943], ["O", 0.8522, 0.8693, 0.4391], ["O", 0.8772, 0.0433, 0.8631], ["Si", 0.6804, 0.8652, 0.7245], ["O", 0.3311, 0.5045, 0.8526], ["O", 0.2575, 0.2388, 0.5398], ["O", 0.2265, 0.8118, 0.5525], ["O", 0.4072, 0.4119, 0.5413]]}, "definitions": "The barrier for holes is the channel's valence edge less the insulator's, and that for electrons is the insulator's conduction edge less the channel's. By our own rule, the glass's valence edge passes over one filled level for every 20 anions, which in oxides usually puts it 0.2 to 0.7 eV under the highest, and with nitrogen can put it further. Its conduction edge passes over up to as many empty levels that are spread over fewer than ten atoms.", "run_times": ["r²SCAN and HSE06 on the channel's crystal in our DFT code (8 atoms): 44 s on 16 vCPUs (Intel Xeon).", "melt, quench and vibrations of the glass with PET-MAD, 6 runs (111 atoms): 844 to 1,694 s each on 4 vCPUs (AMD EPYC, Intel Xeon).", "r²SCAN relaxation of the glass in our DFT code, 6 runs (111 atoms): 128 to 650 s each on 16 vCPUs (AMD EPYC).", "levels of the glass in our DFT code, once with HSE06 and twice with dielectric-dependent PBE0, 6 runs (111 atoms): 292 to 588 s each on 16 vCPUs (AMD EPYC, Intel Xeon).", "melt and quench of the insulator on the channel with PET-MAD, 10 runs (239 atoms): 868 to 1,263 s each on 16 vCPUs (AMD EPYC).", "r²SCAN relaxation of the stack in our DFT code, 10 runs (239 atoms): 219 to 522 s each on 16 vCPUs (AMD EPYC, Intel Xeon)."]}